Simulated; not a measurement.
{"formula": "AgCl", "space_group": "Fm-3m", "property": "the elastic constants, and the bulk, shear and Young's moduli, in a hybrid", "method": {"name": "small strains in a hybrid, starting from the crystal as relaxed in r²SCAN0", "program": "dft", "run_in": "r²SCAN0", "as_run": ["The DFT code strained the relaxed crystal in r²SCAN0. Its stresses are corrected for a coarse k-mesh by runs of r²SCAN."], "in_general": "The crystal is strained slightly along each independent direction, in the hybrid that relaxed it and its own magnetic order. Each cell's atoms are relaxed on a coarse k-mesh, and r²SCAN's change of stress on a fine one corrects for that, except in a magnetic or correlated insulator, or where a strain nearly closes r²SCAN's gap. The moduli are Hill's means at 0 K. The DFT code relaxes the crystal and each strained cell's atoms, and gives the stresses. Our own scripts combine them and fit the constants."}, "notes": ["The DFT code strained the relaxed crystal in r²SCAN0. Its stresses are corrected for a coarse k-mesh by runs of r²SCAN."], "structure": {"cell": {"a": 5.561}, "sites": [["Ag", "4a", 0, 0, 0], ["Cl", "4b", 0.5, 0.5, 0.5]], "relaxed_in": "r²SCAN0", "starting_structure": "a measured one from the Crystallography Open Database"}, "values": {"bulk_modulus_in_GPa": 48, "shear_modulus_in_GPa": 10, "Young's_modulus_in_GPa": 27}, "notes_on_the_results": {"notes": ["Elastic constants in GPa (atoms relaxed under strains of about 1%): C₁₁ = 68.4, C₁₂ = 38.5, C₄₄ = 7.0.", "A polycrystal, by Hill's mean: bulk modulus 48.4 GPa, shear modulus 9.5 GPa, Young's modulus 26.8 GPa, Poisson's ratio 0.41.", "Held at the hybrid's lattice and not its own, and with its atoms relaxed, r²SCAN gives a bulk modulus of 48.3 GPa and a shear modulus of 8.2 GPa."]}, "run_times": {"this_calculation": ["r²SCAN relaxation in a fixed cell for the elastic constants, 3 runs (2 atoms, 432 k-points, 1 step): 3 to 6 s each on 4 vCPUs (AMD EPYC), summing to 15 s.", "r²SCAN0 relaxation in a fixed cell for the elastic constants, 2 runs (2 atoms, 5×5×5 k-mesh, 1 step): 12 to 13 s each on 16 vCPUs (AMD EPYC).", "r²SCAN single point for the elastic constants, 4 runs (2 atoms): from 2 s (5×5×5 k-mesh) to 4 s (432 k-points) on 4 vCPUs (AMD EPYC), summing to 12 s.", "Together these used 8.5 vCPU-minutes."]}}